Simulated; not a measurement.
{"formula": "CoBPO4(OH)2", "space_group": "P3_121", "property": "magnetic ground state among collinear orders", "method": {"name": "r²SCAN+U (U = 2.3 eV on Co)", "program": "dft", "known_error": "On oxides and halides with a U in our tests, it told rightly whether a magnet has a net moment or is an antiferromagnet in 158 of 184, missed measured ordered moments by 0.3 μB on average, and gave an order to 10 of 11 that really have none. Its competing phases and elements may have used any of our builds. Put on one zero, their energies agreed within 0.13 meV per atom in nine of ten, but about one magnetic run in fifty ended in another state."}, "notes": ["The moments are spins alone, and a site's is that within a sphere whose radius is about 0.4 of its atom's shortest bond.", "A label such as Co1 counts that element's sites, in the structure's order.", "In our tests on oxides, the gap in r²SCAN with a U missed measured ones by 0.5 eV on average, and was about as often too wide as too narrow."], "caution": "Some of these results are doubtful; see the notes after them.", "values": {"magnetic_order": "ferromagnetic", "kind_of_order_is_decided_in_this_method": false, "net_moment_μB_per_formula_unit": 3.0, "magnetisation_T": 0.34, "site_moments_μB": {"Co1": 2.64, "Co2": 2.65, "O1": 0.04, "O3": 0.04}, "list_of_orders": [{"order": "spins opposed in 1/3 of the Co1–Co2 pairs at 3.24 Å, 1/3 at 5.67 Å and all at 6.40 Å", "energy_meV_per_magnetic_atom": 0.0}, {"order": "spins opposed in none of the Co1–Co2 pairs at 3.24 Å, 2/3 at 5.67 Å and none at 6.40 Å", "energy_meV_per_magnetic_atom": 0.0}, {"order": "parallel spins", "energy_meV_per_magnetic_atom": 0}, {"order": "spins opposed in 1/3 of the Co1–Co2 pairs at 3.24 Å, 1/3 at 5.67 Å and 2/3 at 6.40 Å", "energy_meV_per_magnetic_atom": 0.1}, {"order": "spins opposed in all of the Co1–Co2 pairs at 3.24 Å, 1/3 at 5.67 Å and all at 6.40 Å", "energy_meV_per_magnetic_atom": 1.0}]}, "structure": {"cell": {"a": 7.467, "c": 12.713}, "sites": [["Co", "3a", 0.1346, 0, "1/3"], ["Co", "3b", 0.2387, 0, "5/6"], ["H", "6c", 0.1074, 0.6437, 0.333], ["H", "6c", 0.2699, 0.5669, 0.0776], ["B", "6c", 0.2586, 0.5675, 0.5421], ["P", "6c", 0.0691, 0.3202, 0.9046], ["O", "6c", 0.0247, 0.2158, 0.3302], ["O", "6c", 0.0765, 0.4732, 0.4716], ["O", "6c", 0.0901, 0.8823, 0.4865], ["O", "6c", 0.1682, 0.7554, 0.2826], ["O", "6c", 0.2142, 0.5513, 0.1483], ["O", "6c", 0.2467, 0.7295, 0.607]], "relaxed_in": "r²SCAN+U (U = 2.3 eV on Co)", "starting_structure": "a calculated one from the Materials Project"}, "ground_state": {"method": "r²SCAN+U", "program": "dft", "energy_above_hull_meV_per_atom": 0}, "notes_on_the_results": {"notes": ["By their coarse meshes of k-points, the list's energies can be several meV off.", "The magnetic order is undecided, since the lowest states are too close to rank with confidence. One of them has opposed spins and no net moment, and the values are for another.", "This is the lowest state found from 16 collinear starts. The list's distances and energies, per Co, are from rougher runs with fewer k-points, on the structure relaxed from parallel spins. With the full k-points, and relaxed only where that promised a gain, the best other state lies within 0.1 meV per Co of it. The list leaves out further states, from +0.3 up.", "The electrons with a U may settle in several states, and this is the lowest that a search found in this cell."]}}